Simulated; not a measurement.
{"molecule": "OsBr2", "what": "The cross section and rate for the ionisation of osmium dibromide by electrons, with its polarisability, in the gas", "formula": "Br2Os", "about": "Each species is calculated as one molecule in vacuum, in its lowest form found. Molecules are chosen to fill series, and some have never been made.", "series": ["The ions of MBr2, in the gas", "The ions of OsX2, in the gas", "The ions of OsBrₙ, in the gas"], "method": {"structure": "The lowest form found of the neutral, a quintet, from starts that the learned potential OrbMol-v2 proposed. It was relaxed in ωB97X-D3(BJ), in PySCF.", "cross_section": "The binary-encounter-Bethe (BEB) model of Kim and Rudd (Phys. Rev. A 50, 3954), a formula with no fitted constant, on the binding and kinetic energies of Hartree–Fock orbitals from PySCF 2.15.1. Those are in def2-TZVP. The level with the largest share (98%) of the orbital that ωB97X-D3(BJ)'s ion lacks is moved to ωB97M-V's vertical ionisation energy, as is any that lies above that, and the others keep Hartree–Fock's energies, which are often too deep. The rates depend strongly on those levels, so they're rougher than the peak. It's the total over all the ions that a collision gives, but leaves out excitation followed by autoionisation. Orbitals of like energies are listed together. Atoms beyond Ne have that basis uncontracted, and SBKJC core potentials, after Huo and Kim (Chem. Phys. Lett. 319, 576). Ionisation from those cores is left out.", "on_G₀W₀'s_levels": "The same sum, on ωB97X-D3(BJ)'s orbitals in that basis, with their binding energies from PySCF's G₀W₀ (density-fitted, by analytic continuation), and with no level moved. Each estimates a band of the photoelectron spectrum, without spin–orbit coupling, though beyond about 20 eV a real band often breaks up into satellites. Levels that DFT puts deeper than 40 eV only keep DFT's energies, and are marked so. A level's make-up is Löwdin's, in the free atoms' orbitals. Each spin has levels of its own, which only roughly stand for the ion's multiplets.", "dipole_and_polarisability": "ωB97M-V without its VV10 term, in PySCF, with all electrons in x2c-TZVPPall and diffuse functions. The polarisability is the electronic part alone, from the dipole in small static fields."}, "checks_against_measurements": ["On 1 measured peak cross section of a transition metal's compound, BEB on Hartree–Fock's levels is off by 0.30 Å² (2.0%), but that is too few to judge. BEB on G₀W₀'s levels is off by 9.7%.", "The rates, and the cross sections away from the peak, aren't checked.", "On 23 measured first photoelectron bands of transition metals' compounds (mostly closed shells), G₀W₀ is off by a mean of 0.25 eV (2.6%) and at most 0.7 eV, which passes the limit of 5% that was set beforehand. Their deeper levels aren't checked.", "On 16 measured polarisabilities (of hydrides, halides, three metallocenes and OsO4), ωB97M-V is off by a mean of 0.31 Å³ (3.6%), which passes the limit of 6% that was set beforehand, as do its trends. It had no case like this one, so this counts as unchecked."], "vertical_ionisation_energy_eV": {"ωB97M-V": 9.34, "PBE0-D3(BJ)": 8.81, "r²SCAN-D4": 8.54, "B2GP-PLYP-D3(BJ)": 9.01, "CCSD(T)": 9.02}, "Hartree–Fock_orbitals_[binding_eV,kinetic_eV,electrons]": [[9.6, 32.0, 1, "moved to the ionisation energy"], [10.8, 27.9, 2], [11.5, 17.1, 2], [12.0, 17.8, 4], [12.3, 21.2, 2], [12.3, 30.7, 1], [15.0, 25.8, 1], [15.7, 58.1, 2], [16.2, 34.4, 1], [16.4, 49.0, 2], [28.0, 14.1, 3], [28.5, 14.0, 1], [60.6, 57.7, 2], [62.0, 57.1, 1], [68.7, 56.1, 3], [107.4, 43.3, 1], [112.7, 42.1, 1]], "BEB_cross_section_Å²": {"10 eV": 0.051, "12 eV": 0.412, "15 eV": 2.41, "20 eV": 5.62, "30 eV": 9.46, "50 eV": 12.1, "70 eV": 12.4, "100 eV": 11.8, "200 eV": 9.09, "500 eV": 5.23, "1000 eV": 3.14}, "its_peak": {"eV": 65, "Å²": 12.4}, "BEB_rate_coefficient_for_Maxwellian_electrons_m³_per_s": {"kT = 2 eV": {"value": 3.5e-16, "with_the_methods'_highest_and_lowest_ionisation_energies": [3.5e-16, 4.1e-16]}, "kT = 3 eV": {"value": 3e-15, "with_the_methods'_highest_and_lowest_ionisation_energies": [3e-15, 3.3e-15]}, "kT = 5 eV": {"value": 2e-14, "with_the_methods'_highest_and_lowest_ionisation_energies": [2e-14, 2e-14]}, "kT = 10 eV": {"value": 9.6e-14, "with_the_methods'_highest_and_lowest_ionisation_energies": [9.6e-14, 9.9e-14]}}, "on_G₀W₀'s_levels": {"G₀W₀_levels_[binding_eV,kinetic_eV,electrons,make-up]": [[8.9, 32.9, 1, "49% Os 5d, 45% Os 6s"], [9.8, 35.0, 2, "72% Br 4p, 28% Os 5d"], [10.9, 17.3, 2, "98% Br 4p"], [10.9, 33.7, 1, "45% Os 6s, 44% Os 5d"], [11.5, 17.7, 2, "99% Br 4p"], [11.7, 21.2, 4, "88% Br 4p"], [12.5, 56.3, 2, "100% Os 5d"], [13.5, 40.2, 2, "72% Os 5d, 28% Br 4p"], [13.9, 25.7, 1, "64% Br 4p, 24% Os 5d"], [14.5, 29.3, 1, "55% Br 4p, 33% Os 5d"], [24.1, 14.4, 3, "94% Br 4s"], [24.6, 14.2, 1, "85% Br 4s"], [56.6, 57.4, 3, "100% Os 5p", "DFT's"], [59.7, 56.8, 3, "100% Os 5p", "DFT's"], [97.7, 43.8, 1, "99% Os 5s", "DFT's"], [100.1, 43.4, 1, "99% Os 5s", "DFT's"]], "BEB_cross_section_Å²": {"10 eV": 0.115, "12 eV": 0.902, "15 eV": 3.42, "20 eV": 7.11, "30 eV": 11.4, "50 eV": 14.2, "70 eV": 14.4, "100 eV": 13.5, "200 eV": 10.3, "500 eV": 5.89, "1000 eV": 3.53}, "its_peak": {"eV": 63, "Å²": 14.4}, "BEB_rate_coefficient_for_Maxwellian_electrons_m³_per_s": {"kT = 2 eV": 5.4e-16, "kT = 3 eV": 4.2e-15, "kT = 5 eV": 2.5e-14, "kT = 10 eV": 1.2e-13}, "agreement": "Its first level, at 8.94 eV, is 5% below ωB97M-V's vertical ionisation energy without its spin–orbit shift. Its peak is 16% above that on Hartree–Fock's levels, and its rate at kT = 3 eV is 41% above theirs."}, "in_ωB97M-V": {"dipole_moment_D": 0.01, "mean_polarisability_Å³": 12.9}, "atoms_in_ωB97X-D3(BJ)_Å": "Os 0.000 0.000 0.000; Br -1.977 0.499 1.174; Br 1.974 -0.490 -1.184", "run_times": ["ωB97X-D3(BJ) relaxations of a neutral species, with its vibrations, and its single points in four functionals and with spin–orbit coupling, and its ions at that structure, its Hartree–Fock orbitals and its dipole in small fields, in PySCF (3 atoms): 1,281 s on 4 vCPUs (AMD EPYC).", "ωB97X-D3(BJ) single points of a neutral and its cation, with the neutral's Hartree–Fock orbitals and G0W0 levels, in PySCF (3 atoms): 82 s on 4 vCPUs (AMD EPYC)."]}